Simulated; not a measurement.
{"formula": "Li2ZnRhF8", "space_group": "Cmmm", "property": "magnetic ground state among collinear orders", "method": {"name": "r²SCAN", "program": "dft", "known_error": "On insulators without a U in our tests, it told rightly whether a magnet has a net moment or is an antiferromagnet in 124 of 135, missed measured ordered moments by 0.4 μB on average, and gave an order to 9 of 22 that really have none. Its competing phases and elements may have used any of our builds. Put on one zero, their energies agreed within 0.13 meV per atom in nine of ten, but about one magnetic run in fifty ended in another state."}, "notes": ["The moments are spins alone, and a site's is that within a sphere whose radius is about 0.4 of its atom's shortest bond. That holds only a third to three quarters of a 4d or 5d ion's spin.", "A label such as F2 counts that element's sites, in the structure's order."], "caution": "Some of these results are doubtful; see the notes after them.", "structure": {"cell": {"a": 6.366, "b": 6.657, "c": 6.281}, "sites": [["Li", "4k", 0, 0, 0.2263], ["Zn", "2b", 0.5, 0, 0], ["Rh", "2c", 0.5, 0, 0.5], ["F", "4g", 0.2032, 0, 0], ["F", "4h", 0.2034, 0, 0.5], ["F", "8n", 0, 0.3052, 0.2712]], "relaxed_in": "r²SCAN", "starting_structure": "a calculated one from the Alexandria database"}, "values": {"magnetic_order": "ferromagnetic", "kind_of_order_is_decided_in_this_method": false, "net_moment_μB_per_formula_unit": 1.0, "magnetisation_T": 0.088, "site_moments_μB": {"Rh": 0.56, "F2": 0.09}, "list_of_orders": [{"order": "spins opposed in half of the Rh–Rh pairs at 4.61 Å and all at 6.28 Å", "energy_meV_per_magnetic_atom": -0.1}, {"order": "spins opposed in half of the Rh–Rh pairs at 4.61 Å and none at 6.28 Å", "energy_meV_per_magnetic_atom": -0.1}, {"order": "spins opposed in all of the Rh–Rh pairs at 4.61 Å and all at 6.28 Å", "energy_meV_per_magnetic_atom": -0.1}, {"order": "spins opposed in all of the Rh–Rh pairs at 4.61 Å and none at 6.28 Å", "energy_meV_per_magnetic_atom": -0.1}, {"order": "parallel spins", "energy_meV_per_magnetic_atom": 0}]}, "ground_state": {"method": "r²SCAN", "program": "dft", "energy_above_hull_meV_per_atom": 37}, "notes_on_the_results": {"notes": ["By their coarse meshes of k-points, the list's energies can be several meV off.", "The lowest orders that were compared lie within 1 meV per magnetic atom of each other, so in this method the crystal would order only below about 10 K, if at all, unless other pairs of spins couple more strongly.", "The magnetic order is undecided, since the lowest states are too close to rank with confidence. One of them has opposed spins and no net moment, and the values are for another.", "No state is clearly lower than this one, of those found from seven collinear starts. The list's distances and energies, per Rh, are from rougher runs with fewer k-points, on the structure relaxed from parallel spins. With the full k-points, and relaxed only where that promised a gain, the best other state lies 0.1 meV per Rh lower. That is so slight that parallel spins are shown by convention. The gap depends on the order: in r²SCAN and on the same k-points, another state, with opposed spins and no net moment, has a gap that is 0.09 eV wider. The list leaves out further states, from 0.0 up.", "Without a U, the gap in r²SCAN of a compound with moments on an open d shell can be several times too narrow.", "The ground state leaves out spin–orbit coupling, which is strong on Rh, and can change or remove the moments, and with them the order and any gap."]}}